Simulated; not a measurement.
{"material": "amorphous Si₇₃H₂₇ at 2.288 g/cm³", "nominal_atomic_percent": {"H": 27.0, "Si": 73.0}, "how_its_cells_were_made": "Learned potentials (NEPs) cooled 6 melts of about 126 atoms (starting temperature 1700 to 2100 K) at 4.7 to 280 K/ps, at the stated density. Of several coolings of each, the amorphous one of lowest energy was annealed by the learned potential PET-MAD. The amorphous ones were 5 from NEP89 and 1 from the NEP fitted to PBEsol. VASP, in r²SCAN+rVV10 without spin, then relaxed each glass's atoms at 0 K. Springs hindered gas molecules from forming while it was hot. The density is an input. So fast a quench leaves far more dangling bonds than a real film has, and the composition may really crystallise or unmix.", "cell": "Number 1 of 6. One cell's values scatter about the glass's.", "atoms_in_the_cell": {"H": 34, "Si": 91}, "structure": {"method": "A learned potential's quench, last relaxed in r²SCAN+rVV10 by our DFT code.", "cubic_cell_side_angstrom": 12.341, "positions_angstrom": {"H": [[5.61, 7.28, 4.9], [9.48, 4.49, 12.24], [7.44, 2.62, 0.63], [6.24, 3.25, 5.18], [4.92, 7.7, 2.04], [4.12, 5.46, 1.53], [1.21, 2.07, 2.29], [6.96, 1.4, 2.24], [3.23, 7.51, 4.98], [0.41, 5.52, 12.11], [6.68, 7.78, 3.07], [11.21, 3.39, 4.76], [4.27, 5.84, 3.95], [5.08, 3.61, 2.75], [7.46, 1.53, 4.6], [7.86, 3.42, 3.18], [8.65, 0.74, 1.14], [6.22, 5.63, 2.33], [9.74, 5.11, 3.39], [9.78, 7.01, 5.31], [5.55, 9.73, 3.21], [10.77, 5.48, 4.83], [9.03, 4.35, 5.13], [7.87, 6.97, 5.38], [3.4, 1.61, 1.48], [9.49, 3.53, 1.38], [7.52, 3.82, 10.93], [2.73, 3.71, 2.22], [5.16, 1.62, 3.3], [5.45, 1.3, 5.26], [1.96, 5.77, 3.71], [0.95, 4.37, 1.07], [1.62, 6.2, 1.88], [3.54, 2.35, 4.26]], "Si": [[8.49, 6.02, 9.83], [1.21, 10.5, 11.15], [8.94, 6.67, 1.12], [2.63, 2.68, 7.32], [8.1, 8.07, 2.75], [1.95, 7.41, 1.1], [2.08, 10.18, 7.72], [10.17, 1.01, 6.42], [12.02, 5.53, 5.61], [2.95, 4.36, 10.82], [9.38, 6.2, 7.74], [4.04, 5.26, 5.3], [1.17, 4.58, 4.14], [2.66, 12.06, 3.84], [12.02, 11.0, 4.51], [8.24, 10.35, 2.62], [3.16, 10.61, 5.62], [1.83, 11.5, 1.66], [6.53, 6.63, 5.88], [4.65, 3.19, 11.93], [12.3, 4.2, 2.16], [9.79, 2.48, 9.89], [3.63, 10.33, 0.64], [3.95, 10.31, 9.13], [8.75, 12.24, 12.26], [7.63, 9.68, 9.2], [10.82, 11.52, 9.46], [1.4, 2.41, 11.44], [3.47, 6.41, 7.28], [8.7, 9.93, 5.85], [10.99, 12.1, 11.7], [11.36, 7.93, 3.0], [5.6, 6.92, 11.68], [10.7, 11.06, 6.37], [2.92, 8.77, 4.27], [1.88, 0.34, 10.39], [0.64, 11.93, 8.55], [2.85, 3.32, 5.13], [3.22, 6.82, 11.57], [8.16, 2.95, 8.11], [12.18, 8.52, 0.91], [5.48, 1.05, 11.38], [11.37, 4.85, 7.66], [9.94, 4.58, 10.84], [0.68, 5.89, 8.94], [4.09, 0.2, 9.78], [7.89, 1.94, 3.25], [11.9, 5.83, 10.94], [5.47, 10.73, 6.05], [8.9, 7.68, 11.41], [5.56, 7.18, 7.9], [10.47, 11.22, 2.76], [5.78, 0.62, 6.53], [8.48, 11.85, 8.97], [6.97, 8.92, 11.33], [9.99, 1.12, 2.82], [6.31, 10.84, 3.89], [4.88, 0.19, 3.04], [7.24, 10.64, 0.55], [11.43, 2.01, 11.66], [1.67, 7.81, 7.83], [5.73, 9.48, 7.96], [3.12, 9.17, 10.98], [4.09, 3.98, 1.71], [0.09, 7.74, 6.17], [8.4, 4.56, 6.46], [0.65, 8.9, 4.28], [10.65, 5.8, 2.43], [7.83, 1.09, 10.58], [3.7, 8.56, 2.13], [5.32, 11.92, 0.83], [8.97, 8.48, 7.69], [12.09, 10.81, 0.98], [11.17, 9.11, 7.57], [0.79, 0.71, 4.87], [11.19, 1.91, 4.55], [6.85, 3.76, 12.24], [11.15, 8.01, 11.26], [6.2, 5.8, 9.66], [10.74, 2.71, 1.39], [11.92, 9.5, 9.73], [1.95, 1.43, 1.17], [2.62, 4.64, 8.56], [8.0, 0.86, 7.12], [5.96, 3.67, 8.52], [11.17, 2.49, 7.95], [4.58, 1.76, 8.15], [6.01, 4.3, 6.21], [9.56, 8.24, 4.48], [6.86, 5.75, 1.0], [0.79, 1.37, 7.16]]}}, "density": {"method": "It's an input.", "g_per_cm3": 2.29}, "pressure": {"method": "The static pressure at that density, in r²SCAN+rVV10 by our DFT code.", "known_error": "It was within 1.5 GPa of VASP's in 19 films. It depends on the quench, and isn't a prediction of a deposited film's stress.", "gpa": 5.3}, "thermal_conductivity": {"method": "Calculated by the harmonic theory of Allen and Feldman, in r²SCAN+rVV10 without spin, by our plane-wave PAW DFT code. That relaxed the cell's atoms again at its volume, to 0.003 eV/Å, and found its force constants by perturbation theory, at 500 eV and the k-point (¼, ¼, ¼). They were interpolated to 4×4×4 wavevectors. The long-ranged forces of the Born charges are left out in this cell, where the filled and empty levels at that k-point, which may be a defect's, lie within 0.5 eV, and the levels there are smeared by 0.05 eV. A mode's diffusivity sums its couplings to the others by the heat flux, and we gave that sum's delta function a Gaussian's standard deviation of 1.1 meV, which is four spacings of the lower half of the modes. The modes have Bose–Einstein statistics, and the structure is frozen at every temperature. Anharmonicity, the long free paths of sound waves, any electrons' heat and a film's interfaces are left out.", "known_error": "It failed its check, and can read far too low. For 17 films of silicon nitride, silicon and carbon at room temperature, it gave a median 0.7 of the measured value, and 0.4 to 1.0 for eight in ten. It told them apart no better than one constant does. Hydrogenated silicon came out at a third of the measured value, and a bulk diamond-like carbon at under a tenth. Three carbon films read 0.8 to 1.5 at room temperature, and 0.4 to 0.9 at 100 K.", "cautions": ["Some of these results are doubtful; see the notes after them."], "at_300_k_w_per_m_k": 0.601, "along_x_y_and_z_at_300_k_w_per_m_k": [0.628, 0.615, 0.559], "by_temperature_w_per_m_k": {"100 K": 0.376, "150 K": 0.477, "200 K": 0.538, "250 K": 0.576, "300 K": 0.601, "400 K": 0.629, "500 K": 0.643, "600 K": 0.652}, "notes_on_the_results": {"cautions": ["In this cell, halving or doubling the Gaussian changes the value at 100 K by 12%."]}}, "run_times": ["r²SCAN+rVV10 relaxation, perturbation theory and Allen–Feldman sums in our DFT code (125 atoms): 1,569 s on 16 vCPUs (AMD EPYC)."]}